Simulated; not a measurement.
{"material": "amorphous Ta₇₇La₁₂Al₁₁ oxide", "nominal_atomic_percent": {"Al": 3.36, "La": 3.67, "O": 69.42, "Ta": 23.55}, "how_its_cells_were_made": "The learned potential PET-MAD-S 1.6 cooled 6 melts of about 99 atoms (starting temperature 3900 to 4500 K) at 85 to 98 K/ps, with its pressure corrected to DFT's, to 45% of their starting temperature, and then to 300 K in a few ps. VASP, in r²SCAN+rVV10 without spin, then relaxed each glass's atoms and volume at 0 K. Springs kept the hot anions from pairing. So fast a quench leaves more disorder than a real glass has, and the composition may really crystallise or unmix.", "cells": 6, "density": {"method": "The volume that VASP's r²SCAN+rVV10 gave after the learned potential's quench.", "known_error": "It was 4% from the measured density (root mean square) in 45 oxide glasses and dense films.", "g_per_cm3": 7.11}, "thermal_conductivity": {"method": "Calculated by the harmonic theory of Allen and Feldman, in r²SCAN+rVV10 without spin, by our plane-wave PAW DFT code. That relaxed each cell's atoms again at its volume, to 0.003 eV/Å, and found its force constants by perturbation theory, at 500 eV and Γ. They were interpolated to 4×4×4 wavevectors, with the long-ranged forces of the Born charges. A mode's diffusivity sums its couplings to the others by the heat flux, and we gave that sum's delta function a Gaussian's standard deviation of 1.1 to 1.2 meV, which is four spacings of the lower half of the modes. The modes have Bose–Einstein statistics, and the structure is frozen at every temperature. Anharmonicity, the long free paths of sound waves, any electrons' heat and a film's interfaces are left out.", "known_error": "It usually reads low, and it failed its check on films. For about 55 bulk oxide glasses at room temperature, it gave a median 0.8 of the measured value, and 0.65 to 1.1 for eight in ten. About a quarter of those were measured as diffusivities, which we multiplied by our own heat capacities. For 19 oxide and nitride films the median was 0.8 too, but that range was 0.5 to 1.6, and it predicted the changes between one laboratory's films no better than assuming none. In–Zn and In–Ga–Zn oxides read 0.45 to 0.75, and no oxide of Hf or Zr could be checked. Other temperatures are nearly unchecked, and the cold values can be much lower still, as Si₃N₄'s was at 100 K.", "numerical_tests": "In tests on three to fourteen oxide cells each, other k-points, a higher cutoff or HSE06 moved the value at 300 K by under 2%. Twice the atoms moved Al₂O₃'s by 2%, and SiO₂'s by −1 ± 8%. VASP's force constants, with our own sum, agreed within 3% in two cells.", "cautions": ["Some of these results are doubtful; see the notes after them."], "at_300_k_w_per_m_k": 0.657, "its_standard_error_over_the_cells": 0.02, "by_cell_at_300_k_w_per_m_k": {"1": 0.608, "2": 0.64, "3": 0.675, "4": 0.67, "5": 0.726, "6": 0.624}, "thermal_diffusivity_at_300_k_mm2_per_s": 0.301, "by_temperature_w_per_m_k": {"100 K": 0.345, "150 K": 0.462, "200 K": 0.547, "250 K": 0.61, "300 K": 0.657, "400 K": 0.719, "500 K": 0.755, "600 K": 0.778}, "notes_on_the_results": {"cautions": ["In cells 2 and 6, some interpolated modes away from Γ are imaginary, and are left out."]}}, "minimum_thermal_conductivity": {"method": "Cahill and Pohl's formula, for comparison, with the speeds of sound from Voigt's averages of VASP's r²SCAN+rVV10 elastic constants. For those a learned potential proposed how the ions follow a strain.", "known_error": "For about 75 oxides and nitrides, the value at 300 K was a median 1.0 times the measured one, and 0.7 to 1.6 for eight in ten. Such cells' Young's moduli average about a fifth under the measured ones, so the speeds are probably a tenth low.", "longitudinal_and_transverse_speeds_km_per_s": [4.04, 2.2], "at_300_k_w_per_m_k": 0.76, "at_high_temperature_w_per_m_k": 0.81}, "thermodynamics": {"method": "Our harmonic sums over the same r²SCAN+rVV10 modes of our DFT code, at constant volume.", "known_error": "They weren't checked against measurements. They leave out anharmonicity, expansion, the glass transition and the configurational entropy.", "heat_capacity_j_per_g_k": {"100 K": 0.134, "150 K": 0.195, "200 K": 0.243, "250 K": 0.28, "300 K": 0.308, "400 K": 0.345, "500 K": 0.367, "600 K": 0.38}, "vibrational_entropy_at_300_k_j_per_k_and_mole_of_atoms": 20.4, "zero_point_energy_mev_per_atom": 71.7}, "vibrations": {"method": "Our sums over the same harmonic r²SCAN+rVV10 modes and Allen–Feldman diffusivities of our DFT code, with the cells pooled. A participation ratio is 1 where all atoms share a mode's energy equally.", "known_error": "They weren't checked against measurements. In four cells of various glasses, VASP's wavenumbers agreed within about 5 cm⁻¹ (root mean square). So small a cell describes the lowest band poorly, and overstates a localised mode's participation ratio.", "columns": ["per cent of the modes", "their mean diffusivity in mm²/s", "per cent of the conductivity at 300 K", "their mean participation ratio at Γ", "per cent of the infrared intensity at Γ, by the Born charges of every cell"], "by_wavenumber_per_cm": {"0 to 100": [11.7, 0.487, 25.4, 0.23, 1.0], "100 to 200": [17.4, 0.314, 23.7, 0.33, 5.1], "200 to 300": [15.7, 0.28, 17.6, 0.38, 12.9], "300 to 400": [13.5, 0.274, 13.4, 0.34, 12.8], "400 to 500": [11.0, 0.187, 6.5, 0.25, 12.7], "500 to 600": [8.6, 0.198, 4.5, 0.18, 18.9], "600 to 700": [8.4, 0.244, 4.4, 0.2, 19.2], "700 to 800": [5.0, 0.262, 2.2, 0.19, 10.0], "800 to 900": [4.5, 0.287, 1.7, 0.2, 4.6], "900 to 1000": [3.7, 0.139, 0.5, 0.11, 2.4], "1000 to 1100": [0.4, 0.042, 0.0, 0.04, 0.4]}}, "dielectric_response": {"method": "Perturbation theory in r²SCAN+rVV10 by our DFT code, on a shifted 2×2×2 mesh, with the ions' part from the harmonic modes at Γ. One soft mode can dominate that part in a cell, so these are medians over every cell.", "known_error": "These weren't themselves checked against measurements. In 356 oxide cells both constants were a median 2% above those of a method in VASP, whose static constant erred by about 25% against measured oxides. That one was 1.6 to 1.8 times too high for five of nine films with much La or Zr, and only 0.4 to 0.6 of the four highest measured constants, those of Nb₂O₅, SrTa₂O₆, LaLuO₃ and a bismuth borate.", "electronic_dielectric_constant": 3.98, "static_dielectric_constant": 18.9, "mean_born_charges_e": {"Al": 3.19, "La": 4.46, "O": -2.37, "Ta": 5.85}}, "run_times": ["r²SCAN+rVV10 relaxation, perturbation theory with a field and Allen–Feldman sums in our DFT code, 6 runs (98 to 104 atoms): 484 to 744 s each on 16 vCPUs (AMD EPYC)."]}